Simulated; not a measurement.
{"formula": "HgHI", "space_group": "C2", "property": "refractive index and optical absorption", "method": {"name": "r²SCAN+rVV10 by independent particles, moved to HSE06's gap, without excitons, local fields, phonons or spin–orbit coupling", "program": "dft", "known_error": "In our tests on 54 crystals with direct gaps over 1.2 eV, it missed the refractive index measured below the gap by 3% on average, while Abbe numbers were about a quarter too high, and absorption near the edge was often only half the measured."}, "notes": ["Local fields would lower the index and the absorption most for light polarised perpendicular to its layers. In our tests on four layered semiconductors, that index less the one within the layers was 0.2 to 0.6 too high, so a large birefringence may be half the real one, and a small one many times too small or of the wrong sign. If p, d or f levels of Hg and I form a band edge, spin–orbit coupling mixes them, which can shrink the spread between polarisations.", "The onsets share the error of HSE06's gap. In our tests on 150 semiconductors to which it gave 1 to 4 eV, HSE06 missed the measured gap by 0.3 eV on average, and was up to about 1 eV too narrow in ionic ones.", "The remaining notes are on the crystal's structure and ground state.", "The gap in r²SCAN+rVV10 is typically 20 to 30% too narrow, by our tests.", "With spin–orbit coupling a gap in r²SCAN+rVV10 is usually too narrow, so it needn't be nearer the real one than the gap without."], "caution": "Some of these results are doubtful; see the notes after them.", "values": {"refractive_index_at_long_wavelengths": 2.34, "electronic_permittivity": 5.46, "refractive_index_at_589_nm": 2.59, "refractive_index_at_589_nm_by_polarisation": {"at 20° from a": 2.37, "along b": 2.41, "at 19° from c": 2.95}, "birefringence_at_long_wavelengths": 0.369, "birefringence_at_589_nm": 0.582, "abbe_number": 5.5, "onset_of_direct_absorption_at_1_per_μm_eV": 2.81, "onset_above_band_gap_eV": 0.07, "onset_of_direct_absorption_at_10_per_μm_eV": 3.06, "direct_absorption_at_589_nm_per_μm": 0, "efficiency_of_an_ideal_solar_cell_0.5_μm_thick_by_direct_absorption_percent": 6.8}, "structure": {"cell": {"a": 4.304, "b": 7.372, "c": 11.262, "beta": 91.26}, "sites": [["Hg", "4c", 0.0689, 0, 0.3874], ["H", "4c", 0.0739, 0.0036, 0.0178], ["I", "4c", 0.0142, 0.6635, 0.2364]], "relaxed_in": "r²SCAN+rVV10", "starting_structure": "a calculated one from the Open Quantum Materials Database"}, "ground_state": {"method": "r²SCAN+rVV10", "program": "dft", "energy_above_hull_meV_per_atom": 41, "magnetic_order": "none"}, "notes_on_the_results": {"notes": ["Every transition is moved up by 0.48 eV, which makes the least direct gap 2.78 eV, as in HSE06. The band gap in HSE06 is 2.74 eV, and without phonons nothing is absorbed between the two.", "The transition across r²SCAN+rVV10's least direct gap, at Γ, is allowed: its Kane energy 2|p|²/m is 1.56 eV, as a mean over polarisations. Another strong transition lies only 0.11 eV higher, and isn't counted.", "Some polarisation reaches 1 per μm at 2.78 eV, and at 2.92 eV all of them do, a spread of 0.14 eV. The first polarisation lies nearly perpendicular to the ab plane and the last at 4° from a, 87° apart.", "Up to 10 eV, the mean ε₂, smoothed by 0.1 eV, has peaks of 12 at 3.4 eV, 6.5 at 4.8 eV, 5.7 at 5.8 eV and 5.3 at 7.4 eV.", "Sunlight (AM1.5G) offers 3.6 mA/cm² above the band gap of 2.74 eV, of which a film 500 nm thick on a mirror, with no reflection at its front, absorbs 3.0. With only the radiative loss of a perfect absorber with that gap, a film's efficiency would be 6.8%.", "Spin–orbit coupling, which is left out, narrows the least direct gap by 0.26 eV, and may move the onsets by as much. The Abbe number would be lower, with the edge so near to blue light.", "The remaining notes are on the crystal's structure and ground state.", "The crystal's relaxation began in space group P1 with 6 atoms in the primitive cell, and ended within 0.03 Å of the higher symmetry of space group C2."]}, "run_times": {"this_property": ["HSE06 single point with band energies (6 atoms, 60 k-points, bands at 7 k-points): 20 s on 16 vCPUs (AMD EPYC).", "r²SCAN+rVV10 single point with independent-particle optics (6 atoms, 112 k-points, 70 bands, k·p interpolation between the k-points): 81 s on 4 vCPUs (Intel Xeon).", "r²SCAN+rVV10 single point with independent-particle optics (6 atoms, 112 k-points, 1 k-point for the optics, 12 empty bands): 51 s on 4 vCPUs (Intel Xeon).", "Together these used 14 vCPU-minutes."]}}